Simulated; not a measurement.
{"formula": "Cs2NaGaF6", "space_group": "R-3m", "property": "Bader charges", "method": {"name": "r²SCAN, with Bader's analysis of the density", "program": "our DFT code", "known_error": "In our tests on over 100 crystals, our DFT code's and VASP's mean charges of an element differed by 0.01 e in the median, and by about 0.3 e at most, in perchlorates, where our DFT code's match a calculation with all the electrons."}, "notes": ["A Bader charge is not an oxidation state: in a salt it's usually smaller, and in an alloy it also counts how the atoms share the space.", "Our own script averages the atoms' charges, and gives any maximum of the density on a bond between two like atoms of a non-metal or metalloid to those atoms.", "The remaining notes are on the crystal's structure and ground state.", "The gap of a halide in r²SCAN is typically 25 to 35% too narrow, by our tests."], "values": {"mean_charges_e": {"Cs": 0.92, "Na": 0.9, "Ga": 2.17, "F": -0.82}, "mean_basin_volumes_Å3": {"Cs": 32.4, "Na": 8.0, "Ga": 6.5, "F": 14.9}}, "structure": {"cell": {"a": 6.227, "c": 30.17}, "sites": [["Cs", "6c", 0, 0, 0.1278], ["Cs", "6c", 0, 0, 0.2818], ["Na", "6c", 0, 0, 0.403], ["Ga", "3a", 0, 0, 0], ["Ga", "3b", 0, 0, 0.5], ["F", "18h", 0.1411, 0.8589, 0.4621], ["F", "18h", 0.1458, 0.8542, 0.036]], "relaxed_in": "r²SCAN", "starting_structure": "a calculated one from the Materials Project"}, "ground_state": {"method": "r²SCAN", "program": "our DFT code", "energy_above_hull_meV_per_atom": 0, "magnetic_order": "none"}, "run_times": {"this_property": ["Our DFT code, r²SCAN single point with Bader charges (20 atoms, 108 k-points): 15 s on 4 vCPUs (AMD EPYC)."]}}